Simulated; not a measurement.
{"formula": "HgGa4P4Se", "space_group": "R3m", "property": "effective masses", "method": {"name": "r²SCAN without spin–orbit coupling or phonons, as the bare bands' conductivity masses, averaged over each edge's carriers at 300 K", "program": "The DFT code and BoltzTraP2 26.3.1", "known_error": "In our tests against HSE06 with spin–orbit coupling, r²SCAN's mean masses were 8% off for the electrons of 12 semiconductors and 13% off for the holes of nine, which were mostly too light."}, "notes": ["A carrier's mass is the harmonic mean over directions.", "The distance to the next band is the least at one k-point, among the states within 0.1 eV of the edge.", "Spin–orbit coupling on its heavy atoms can change the masses markedly.", "Spin–orbit coupling splits a degenerate valence top, and can make the holes' density-of-states mass lighter.", "The remaining notes are on the crystal's structure and ground state.", "With spin–orbit coupling a gap in r²SCAN is usually too narrow, so it needn't be nearer the real one than the gap without."], "caution": "The crystal's structure or ground state is in some doubt; see the notes after the results.", "values": {"electron_mass_mₑ": 0.12, "electron_masses_by_direction_mₑ": {"in the ab plane": 0.13, "along c": 0.1}, "electron_density_of_states_mass_mₑ": 0.12, "effective_density_of_conduction_states_at_300_K_per_cm3": 9.9e+17, "conduction_bottom_at": "Γ", "distance_to_the_next_conduction_band_eV": 0.16, "hole_mass_mₑ": 1.1, "hole_masses_by_direction_mₑ": {"in the ab plane": 0.73, "along c": 14}, "hole_density_of_states_mass_mₑ": 2.0, "effective_density_of_valence_states_at_300_K_per_cm3": 7.1e+19, "valence_top_at": "Γ", "distance_to_the_next_valence_band_eV": 0.0}, "structure": {"cell": {"a": 3.904, "c": 49.27}, "sites": [["Hg", "3a", 0, 0, 0], ["Ga", "3a", 0, 0, 0.1919], ["Ga", "3a", 0, 0, 0.3981], ["Ga", "3a", 0, 0, 0.5885], ["Ga", "3a", 0, 0, 0.795], ["P", "3a", 0, 0, 0.0494], ["P", "3a", 0, 0, 0.2399], ["P", "3a", 0, 0, 0.4461], ["P", "3a", 0, 0, 0.843], ["Se", "3a", 0, 0, 0.6374]], "relaxed_in": "r²SCAN", "starting_structure": "a calculated one, made by putting other elements into a structure from the Materials Project or the Crystallography Open Database and relaxing it with the learned potential PET-OMat"}, "ground_state": {"method": "r²SCAN", "program": "dft", "energy_above_hull_meV_per_atom": 29, "magnetic_order": "none"}, "notes_on_the_results": {"notes": ["Two bands meet at the valence top.", "The remaining notes are on the crystal's structure and ground state.", "Without spin–orbit coupling, a narrow gap in r²SCAN of a compound of Sb, Te, Hg or Tl can be too wide as well as too narrow."]}, "run_times": {"this_property": ["r²SCAN single point with band energies (10 atoms, 49 k-points, bands at 32 k-points): 9 s on 4 vCPUs (AMD EPYC).", "r²SCAN single point with band energies, 5 runs (10 atoms, 49 k-points): from 11 s (bands at 113 k-points) to 32 s (bands at 320 k-points) on 16 vCPUs, summing to 1.8 min.", "BoltzTraP2, band interpolation and Boltzmann transport (10 atoms, 4 bands, 519 irreducible k-points): 18 s on 4 vCPUs (AMD EPYC).", "Together these used 31 vCPU-minutes."]}}